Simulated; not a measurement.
{"formula": "Ti3Si", "space_group": "P4_2/n", "property": "core-level shift in X-ray photoemission", "of": {"line": "Si 2p", "reference": "silicon, in space group 227"}, "method": {"name": "r²SCAN without spin–orbit coupling, with a core electron lifted to the Fermi level on one atom in a supercell of 64 atoms, and the valence electrons relaxed (ΔSCF). Our own script subtracts the reference crystal's result", "program": "VASP 6.6.1, with our DFT code and pydefect 0.10.1 for a charged supercell's images", "known_error": "Our only tests on magnets were ten lines of Fe, Co, Ni, NiO, Co₃Sn₂S₂, CuBi₂O₄ and VN (to which r²SCAN gives moments), of which divalent Cu's lay 1.5 eV below the measured one, and the others from 0.7 below to 0.4 above, while in ionic oxides without moments most lines were about 1 eV too high."}, "notes": ["The spins were started in the crystal's antiferromagnetic order. The reference, silicon, is calculated with no moments allowed, so any shift includes what the moments themselves do.", "The reference is counted from its valence band's top, so the shift is higher than it would be from its Fermi level, by up to its gap. The reference's hole is corrected for its periodic images, and that is subtracted with it.", "A positive shift is a higher binding energy than the reference's. The initial-state part is from the level's depth in the ground state, and the screening part is positive where the hole is screened less well than in the reference. Satellites, vibrations and surfaces are left out.", "The level's depth is from the crystal's own cell, and the screening part from two runs of the supercell with the same settings, with the hole and without. There the hole's atom is a species of its own, and the others may have softer PAW files.", "The reference was calculated at its measured structure.", "The remaining notes are on the crystal's structure and ground state.", "r²SCAN can give a metal moments that are too large, or that the real one lacks, and can choose the wrong order."], "structure": {"origin_choice": 2, "cell": {"a": 10.14, "c": 5.095}, "sites": [["Ti", "8g", 0.0334, 0.5704, 0.2464], ["Ti", "8g", 0.1068, 0.2203, 0.0289], ["Ti", "8g", 0.1414, 0.6677, 0.7167], ["Si", "8g", 0.0456, 0.2063, 0.536]], "relaxed_in": "r²SCAN", "starting_structure": "a calculated one from the Materials Project"}, "values": {"binding_energy_from_the_fermi_level_eV": 97.66, "binding_energy_shift_eV": -1.13, "initial_state_part_eV": -0.86, "screening_part_eV": -0.28, "counted_from": "the Fermi level", "reference_counted_from": "the valence band's top"}, "ground_state": {"method": "r²SCAN", "program": "our DFT code", "energy_above_hull_meV_per_atom": 8, "magnetic_order": "antiferromagnetic"}, "run_times": {"this_property": ["Our DFT code, r²SCAN DFPT permittivity and Born charges with their ground state (2 atoms, 9×9×9 k-mesh, further k-points of its own for the field's response): 3 s on 4 vCPUs (AMD EPYC).", "pydefect, image-charge correction: 2 s on 4 vCPUs (AMD EPYC).", "Its runs, timed or not, include those on its reference."]}}